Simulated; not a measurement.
{"formula": "B", "space_group": "R-3m", "property": "point defect", "of": {"defect": "B vacancy", "site": ["B", "18h", 0.1371, 0.8629, 0.1424]}, "method": {"name": "DD-RSH-CAM supercell at one k-point, with the atoms held where r²SCAN left them after a search in PBEsol, and corrected for its size", "program": "VASP 6.6.1, with our DFT code for the band gap and the permittivities, and pydefect 0.10.1 for the correction", "known_error": "This sort of defect wasn't checked systematically, but donors' levels deeper than 0.1 eV were 0.4 eV from measured ones on average, and anion vacancies' 0.2 eV."}, "notes": ["The remaining notes are on the crystal's structure and ground state.", "The gap in r²SCAN is typically 20 to 30% too narrow, by our tests."], "caution": "The crystal's structure or ground state is in some doubt; see the notes after the results.", "values": {"host_band_gap_eV": 2.14, "stable_charges": [0, -1, -2], "transition_levels": [{"charges": "0/-1", "above_valence_band_eV": 0.53, "below_conduction_band_eV": 1.61}, {"charges": "-1/-2", "above_valence_band_eV": 1.6, "below_conduction_band_eV": 0.53}]}, "structure": {"cell": {"a": 4.899, "c": 12.514}, "sites": [["B", "18h", 0.1185, 0.8815, 0.3914], ["B", "18h", 0.1371, 0.8629, 0.1424]], "relaxed_in": "r²SCAN", "starting_structure": "a measured one from the Crystallography Open Database"}, "ground_state": {"method": "r²SCAN", "program": "our DFT code", "energy_above_hull_meV_per_atom": 0, "magnetic_order": "none"}, "notes_on_the_results": {"notes": ["Charges from +3 to −3 were calculated, in a supercell of 96 atoms whose images lie 9.8 Å apart. There, at one mean-value k-point, away from Γ, VASP relaxed 17 defect structures with PBEsol, and then, with r²SCAN, the best at each charge that the defect held. A relaxation stops, often at its first step in the second functional, once it is predicted to gain under 4 meV more in the first or 8 meV in the second, and that gain is counted. One that runs out of steps may have up to 50 meV left. The size correction (after Kumagai and Oba) uses a static permittivity of 7.4 to 10.1 by axis. Of two sites it is on the one that is lowest at a charge of +1, by 1.30 eV in PBEsol. Its other charges were started only there, and on another site its levels may differ.", "VASP then ran DD-RSH-CAM on five of the defect's structures and on the perfect cell, with the atoms held. Those are the states that were stable in r²SCAN or might become so, and the hybrid hasn't tested any other charge. The valence-band top is the perfect cell's highest level, moved by r²SCAN's step from its k-point to the true top, and the gap of 2.1 eV is DD-RSH-CAM's by our DFT code. DD-RSH-CAM's share of exact exchange falls from 100% at short range to 11% at long range, which is the inverse of the crystal's electronic permittivity, and is half way between at 0.3 Å.", "As the Fermi level rises through the gap, the defect's charge goes from 0 to −1, then −2. (0/−1) lies 0.53 eV above the valence-band top and 1.61 eV below the conduction-band bottom. (−1/−2) lies 1.60 eV above the valence-band top and 0.53 eV below the conduction-band bottom. No positive state was found to be stable in the gap (though the crossing (+1/0) lies only 0.04 eV inside the valence band).", "Counting from the valence-band top, the study from r²SCAN's energies, in HSE06's gap of 2.1 eV, has (0/−1) at 0.62 eV; (−1/−2) at 1.60 eV. That puts (0/−1) 1.48 eV and (−1/−2) 0.50 eV below HSE06's conduction-band bottom.", "At a charge of 0, with one unpaired electron and 48% of the atoms' spin on three B, its 7 nearest B (at first 1.77 to 2.01 Å away) move by under 0.05 Å on average. At a charge of −1, its 7 nearest B (at first 1.77 to 2.01 Å away) move by up to 0.1 Å outwards and 0.3 Å inwards. At a charge of −2, with one unpaired electron and 48% of the atoms' spin on three B, its 7 nearest B (at first 1.77 to 2.01 Å away) move by under 0.05 Å on average.", "The remaining notes are on the crystal's structure and ground state.", "Learned potentials relaxed some other structures of this formula and put them higher, and DFT didn't calculate them, so one may still be lower."]}, "run_times": {"this_property": ["Our DFT code, r²SCAN DFPT permittivity and Born charges with their ground state (12 atoms, 6×6×6 k-mesh, 6×6×6 k-mesh for the density and further k-points of its own for the field's response): 10 s on 16 vCPUs (AMD EPYC).", "Our DFT code, RPA@r²SCAN dielectric matrix at one q-point with its ground state (12 atoms, 9 k-points, 778 empty bands, 150 eV screening cutoff): 6 s on 4 vCPUs (AMD EPYC).", "Our DFT code, DD-RSH-CAM single point (12 atoms, 5×5×5 k-mesh): 8 s on 16 vCPUs (AMD EPYC).", "Our DFT code, DD-RSH-CAM's screened stand-in single point with band energies (12 atoms, 5×5×5 k-mesh, bands at 5 k-points): 16 s on 16 vCPUs (AMD EPYC).", "Our DFT code, r²SCAN single point (12 atoms, 5×5×5 k-mesh): 3 s on 4 vCPUs (AMD EPYC).", "Our DFT code, HSE06 single point with band energies (12 atoms, 5×5×5 k-mesh, bands at 5 k-points): 15 s on 16 vCPUs (AMD EPYC).", "Our DFT code, r²SCAN single point with band energies (12 atoms, 6×6×6 k-mesh, bands at 4 k-points): 8 s on 4 vCPUs (Intel Xeon).", "Our DFT code, r²SCAN DFPT Γ-point phonons, permittivity and Born charges with their ground state (12 atoms, 6×6×6 k-mesh, 6×6×6 k-mesh for the density and further k-points of its own for the field's response): 7 s on 16 vCPUs (AMD EPYC).", "pydefect, finite-size charge corrections, 22 runs: 2 to 3 s each on 4 vCPUs (Intel Xeon), summing to 45 s.", "Its runs, timed or not, include those on the perfect crystal, and the semilocal search for the defect's structures."]}}